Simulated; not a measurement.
{"formula": "BeGaAlSe4", "space_group": "I-4", "property": "relaxed structure and formation energy", "method": {"name": "r²SCAN", "program": "dft", "known_error": "On compounds other than oxides and halides in our tests, it missed measured formation enthalpies by 0.06 eV per atom and volumes by 1.6% on average. Its competing phases and elements may have used any of our builds. Put on one zero, their energies agreed within 0.13 meV per atom in nine of ten, but about one magnetic run in fifty ended in another state."}, "notes": ["A learned potential took the relaxation's first steps, and DFT finished it. No distortion of lower symmetry was looked for, except any that an order of spins or orbitals brings, so the crystal may be unstable against one.", "The hull is built from a list of measured and predicted phases of these elements, in the same method. Most of those were relaxed by a learned potential and then loosely by DFT, which in a few left the potential's cell as it was.", "Our list of phases has no other structure of this formula, so none was compared.", "The gap in r²SCAN is typically 20 to 30% too narrow, by our tests."], "structure": {"cell": {"a": 5.426, "c": 10.7}, "sites": [["Be", "2a", 0, 0, 0], ["Ga", "2c", 0, 0.5, 0.25], ["Al", "2d", 0, 0.5, 0.75], ["Se", "8g", 0.2461, 0.2489, 0.8868]], "relaxed_in": "r²SCAN", "before_relaxation": {"source": "a calculated one from the Alexandria database", "space_group": "I-4", "cell": {"a": 5.471, "c": 10.762}, "sites": [["Be", "2a", 0, 0, 0], ["Ga", "2c", 0, 0.5, 0.25], ["Al", "2d", 0, 0.5, 0.75], ["Se", "8g", 0.2457, 0.2501, 0.8884]]}}, "values": {"formation_energy_eV_per_atom": -0.887, "energy_above_hull_meV_per_atom": 0, "cohesive_energy_eV_per_atom": 3.79, "band_gap_eV": 2.34, "gap_is_direct": true, "least_direct_gap_eV": 2.34, "density_g_per_cm3": 4.45, "volume_Å3_per_atom": 22.5, "magnetic_order": "none", "dimensions_of_bonding": 3, "is_polar": false, "nearest_neighbours_Å": {"Be–Se": 2.25, "Al–Se": 2.4, "Ga–Se": 2.42}, "neighbours": {"Be": "4 Se at 2.25 Å [BeSe₄ tetrahedron, angles 107 to 115°]", "Ga": "4 Se at 2.42 Å [GaSe₄ tetrahedron]", "Al": "4 Se at 2.40 Å [AlSe₄ tetrahedron, angles 105 to 112°]", "Se": "1 Be at 2.25 Å, 1 Al at 2.40 Å and 1 Ga at 2.42 Å"}, "shortest_distances_of_other_pairs_Å": {"Be–Ga": 3.81, "Be–Al": 3.81, "Ga–Al": 3.84}, "lowest_mixture_of_other_formulas": [{"formula": "BeAl2Se4", "space_group": "I-42m", "share_of_atoms": 0.5, "formation_energy_eV_per_atom": -0.997, "structure_is_by_analogy": true}, {"formula": "BeGa2Se4", "space_group": "I-4", "share_of_atoms": 0.5, "formation_energy_eV_per_atom": -0.778, "structure_is_by_analogy": true}], "energy_above_that_mixture_meV_per_atom": 0}, "notes_on_the_results": {"notes": ["Through its 4 Se, Be shares corners with 4 Ga and 4 Al. Through its 4 Se, Ga shares corners with 4 Be and 4 Al. Through its 4 Se, Al shares corners with 4 Be and 4 Ga.", "The formation energy is relative to hcp Be, α-Ga, fcc Al and trigonal Se.", "The relaxed crystal is itself among the listed phases, one from Alexandria.", "No moments survive from a start with parallel spins.", "The band gap is direct, at Γ."]}, "run_times": {"relaxation_and_ground_state": ["The learned potential PET-MAD, first guess at the structure, which DFT may not use (7 atoms): 12 s on 4 vCPUs (AMD EPYC).", "r²SCAN single point, 2 runs (7 atoms): 14 s (75 k-points, spin-polarised) and 23 s (245 k-points) on 4 vCPUs (Intel Xeon).", "r²SCAN relaxation (7 atoms, 75 k-points, 4 steps): 20 s on 4 vCPUs (Intel Xeon).", "r²SCAN single point with band energies, 2 runs (7 atoms, 75 k-points): 15 s (bands at 13 k-points) and 34 s (bands at 80 k-points) on 4 vCPUs (Intel Xeon).", "Together these used 7.9 vCPU-minutes."]}}